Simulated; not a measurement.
{"formula": "Co2FeO4", "space_group": "Imma", "property": "relaxed structure and formation energy", "method": {"name": "r²SCAN+U (U = 2.3 eV on Co and 2.5 eV on Fe)", "program": "dft", "known_error": "On oxides and halides with a U in our tests, it missed measured formation enthalpies by 0.03 eV per atom and volumes by 1% on average. Its competing phases and elements may have used any of our builds. Put on one zero, their energies agreed within 0.13 meV per atom in nine of ten, but about one magnetic run in fifty ended in another state."}, "notes": ["A learned potential took the relaxation's first steps, and DFT finished it. No distortion of lower symmetry was looked for, except any that an order of spins or orbitals brings, so the crystal may be unstable against one.", "The hull is built from a list of measured and predicted phases of these elements, in the same method. Most of those were relaxed by a learned potential and then loosely by DFT, which in a few left the potential's cell as it was.", "The energies of the metals with a U, and of O₂, F₂ and Cl₂, each have a shift that is fitted to measured formation enthalpies.", "A label such as Co1 counts that element's sites, in the structure's order.", "The formation energy is relative to Co's fitted energy, Fe's fitted energy and O₂'s fitted energy.", "The relaxed crystal is itself among the listed phases, one from the Materials Project.", "In our tests on oxides, the gap in r²SCAN with a U missed measured ones by 0.5 eV on average, and was about as often too wide as too narrow.", "r²SCAN+U can choose the wrong magnetic order, or give one to a crystal that really has none."], "caution": "Some of these results are doubtful; see the notes after them.", "structure": {"cell": {"a": 5.822, "b": 5.88, "c": 8.279}, "sites": [["Co", "4c", 0.25, 0.25, 0.25], ["Co", "4e", 0, 0.25, 0.6229], ["Fe", "4a", 0, 0, 0], ["O", "8h", 0, 0.0299, 0.2437], ["O", "8i", 0.2329, 0.25, 0.0171]], "relaxed_in": "r²SCAN+U (U = 2.3 eV on Co and 2.5 eV on Fe)", "before_relaxation": {"source": "a calculated one from the Materials Project", "space_group": "Imma", "cell": {"a": 5.777, "b": 5.857, "c": 8.26}, "sites": [["Co", "4c", 0.25, 0.25, 0.25], ["Co", "4e", 0, 0.25, 0.626], ["Fe", "4a", 0, 0, 0], ["O", "8h", 0, 0.0295, 0.2451], ["O", "8i", 0.2359, 0.25, 0.0173]]}}, "values": {"formation_energy_eV_per_atom": -1.425, "energy_above_hull_meV_per_atom": 29, "band_gap_eV": 1.38, "gap_is_direct": false, "least_direct_gap_eV": 1.51, "density_g_per_cm3": 5.57, "volume_Å3_per_atom": 10.12, "magnetic_order": "ferrimagnetic", "kind_of_order_is_decided_in_this_method": true, "net_moment_μB_per_formula_unit": 2.0, "dimensions_of_bonding": 3, "is_polar": false, "nearest_neighbours_Å": {"Co–O": 1.93, "Fe–O": 2.0}, "neighbours": {"Co1": "6 O (2 at 1.93 and 4 at 1.95 Å) [CoO₆ octahedron, angles 83 to 97°]", "Co2": "4 O (2 at 1.94 and 2 at 1.98 Å) [CoO₄ tetrahedron]", "Fe": "6 O (4 at 2.00 and 2 at 2.03 Å) [FeO₆ octahedron, angles 82 to 98°]", "O1": "3 Co (2 at 1.95 and 1 at 1.98 Å) and 1 Fe at 2.03 Å", "O2": "2 Co at 1.93 and 1.94 Å and 2 Fe at 2.00 Å"}, "shortest_distances_of_other_pairs_Å": {"Co–Co": 2.91, "Co–Fe": 2.93, "Fe–Fe": 2.94}, "lowest_mixture_of_other_formulas": [{"formula": "Co3O4", "space_group": "Fd-3m", "share_of_atoms": 0.5, "formation_energy_eV_per_atom": -1.309, "structure_is_from": "the Materials Project"}, {"formula": "CoFe2O4", "space_group": "Imma", "share_of_atoms": 0.5, "formation_energy_eV_per_atom": -1.6, "structure_is_from": "the Materials Project"}], "energy_above_that_mixture_meV_per_atom": 29}, "measured": ["Measured on FeCo2O4 (spinel, Fd-3m): saturation moment per atom 0.14 μB (0 K)."], "notes_on_the_results": {"notes": ["Through its 6 O, Co1 shares edges with 2 Co and 4 Fe, and corners with 6 Co (Co–O–Co 122 to 124°). Through its 4 O, Co2 shares corners with 6 Co (Co–O–Co 122 to 124°) and 6 Fe. Through its 6 O, Fe shares edges with 4 Co and 2 Fe, and corners with 6 Co.", "Another structure of this formula, one built by analogy in space group Fd-3m, lies 88 meV per atom above the crystal.", "Occupations of the d shells' natural orbitals, out of 1 for each spin, with U = 2.3 eV on Co and 2.5 eV on Fe: Co1, majority 0.99 × 3, 0.35, 0.32 and minority 1.00 × 2, 0.99, 0.31, 0.30; Co2, majority 0.99 × 5 and minority 0.99 × 2, 0.11, 0.10 × 2; Fe, majority 1.00 × 3, 0.99 × 2 and minority 0.29, 0.27, 0.09, 0.08, 0.07.", "The electrons with a U may settle in several states, and this is the lowest that a search found in this cell. The orbitals with a U have less symmetry than the starting structure, and the atoms were free to follow.", "The band gap is indirect, from Γ to the zone-boundary point k = (0, 0, 1). Both edges of the gap belong to the majority spin. The least direct gap within one spin lies at the zone-boundary point k = (0, 0, 1). Here k is in the reciprocal axes of the conventional cell."]}, "run_times": {"relaxation_and_ground_state": ["The learned potential PET-OMat, first guess at the structure, which DFT may not use (14 atoms): 8 s on 4 vCPUs (Intel Xeon).", "r²SCAN+U single point, 19 runs: from 7 s (14 atoms, 48 k-points, light settings) to 2.6 min (28 atoms, 24 k-points, spin-polarised, light settings) on 4 vCPUs, summing to 12 min.", "r²SCAN+U single point, 9 runs (spin-polarised): from 5 s (14 atoms, 48 k-points, light settings) to 43 s (14 atoms, 5×5×5 k-mesh, light settings) on 16 vCPUs, summing to 2.5 min.", "r²SCAN+U single point (14 atoms, 4×4×4 k-mesh, spin-polarised): 3 s on one H100 GPU.", "r²SCAN+U search for the lowest filling of the orbitals, 5 runs (14 atoms, spin-polarised, light settings): from 42 s to 23 min (both of those: 16 k-points) on 4 vCPUs (Intel Xeon), summing to 63 min.", "r²SCAN+U single point (14 atoms, 4×4×4 k-mesh, spin-polarised): 40 s on 4 vCPUs (Intel Xeon Platinum 8488C).", "r²SCAN+U relaxation, 4 runs (14 atoms, spin-polarised): from 15 s (300 k-points, 2 steps) to 5.6 min (300 k-points, 12 steps) on 16 vCPUs, summing to 6.9 min.", "r²SCAN+U relaxation (14 atoms, 5×5×5 k-mesh, spin-polarised, 6 steps): 9 s on one H100 GPU.", "r²SCAN+U relaxation, 2 runs (14 atoms, 4×4×4 k-mesh, spin-polarised): 28 s (8 steps) and 29 s (7 steps) on 4 vCPUs.", "r²SCAN+U single point with band energies, 2 runs (14 atoms, 300 k-points, spin-polarised): 22 s (bands at 36 k-points) and 29 s (bands at 135 k-points) on 16 vCPUs (Intel Xeon).", "Together these used 7.8 vCPU-hours and 12 s of an H100."]}}